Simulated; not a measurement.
{"formula": "Ca4H5Si3B5O20", "space_group": "P1", "property": "orbital make-up of the electronic states", "method": {"name": "r²SCAN, with Löwdin's projections of the states", "program": "our DFT code", "known_error": "In our tests on 61 crystals, our DFT code and VASP agreed within 0.05 eV on a centre and 1 point on a share nine times in ten, but another choice of orbitals often changes a share by 10 to 60% of itself, and typically moves a centre by 0.1 eV, or by 0.3 for an early metal's d and 0.7 for a metal's p."}, "notes": ["Our DFT code projects the states on free atoms' orbitals, made orthogonal by Löwdin's method, and our own script averages over energy, so counts and shares are approximate.", "A shell's centre is the mean energy of the middle 80% of its filled states, over all its element's atoms, and its marks are the means around their 10% and 90% points. Its count includes its share of the bonds, so a formally empty shell has one too.", "What a shell has below the lowest energy that is counted, as in the 2s bands of N, O and F, is left out, so its count can be short.", "Energies are from the valence-band top, and states are counted down to −12 eV. A shell may have gaps between its marks, so its centre is a mean and needn't be a level. Weight in a distant band can pull a mark far out, and the centre too.", "The shares of the highest filled and the lowest empty state are means over any states that are degenerate with them. Those within 0.3 eV can differ, since a flatter band nearby can outweigh that state.", "The empty d shell of Ca is projected on for the shares, and not for the counts.", "The d shell of Ca is wide enough to take in part of the neighbours' states, so its weight in the filled states can be too high.", "The remaining notes are on the crystal's structure and ground state.", "The gap in r²SCAN is typically 20 to 30% too narrow, by our tests."], "caution": "Some of these results are doubtful; see the notes after them.", "values": {"filled_shells": {"H 1s": {"electrons_per_atom": 0.3, "centre_eV": -6.46, "lower_mark_eV": -7.8, "upper_mark_eV": -3.5}, "Si 3p": {"electrons_per_atom": 0.9, "centre_eV": -4.54, "lower_mark_eV": -7.5, "upper_mark_eV": -1.8}, "B 2p": {"electrons_per_atom": 1.1, "centre_eV": -5.7, "lower_mark_eV": -7.5, "upper_mark_eV": -3.5}, "O 2p": {"electrons_per_atom": 5.1, "centre_eV": -3.06, "lower_mark_eV": -7.0, "upper_mark_eV": -0.7}}, "shares_within_0.3_eV_of_the_valence_band_top_percent": {"O 2p": 95, "Ca 3d": 2, "Si 3p": 1, "the rest": 2}, "shares_within_0.3_eV_of_the_conduction_band_bottom_percent": {"H 1s": 15, "Ca 3d": 9, "O 2p": 5, "B 2p": 1, "Si 3p": 1, "the rest": 70}, "shares_of_the_highest_filled_state_percent": {"O 2p": 96, "Ca 3d": 1, "Si 3p": 1, "the rest": 2}, "shares_of_the_lowest_empty_state_percent": {"H 1s": 14, "Ca 3d": 7, "O 2p": 3, "the rest": 75}}, "structure": {"cell": {"a": 4.787, "b": 7.574, "c": 9.522, "alpha": 89.66, "beta": 89.44, "gamma": 89.46}, "sites": [["Ca", "1a", 0, 0, 0], ["Ca", "1a", 0.0029, 0.2889, 0.503], ["Ca", "1a", 0.9787, 0.7771, 0.3305], ["Ca", "1a", 0.9859, 0.499, 0.8351], ["H", "1a", 0.1876, 0.4575, 0.2306], ["H", "1a", 0.1825, 0.8488, 0.7459], ["H", "1a", 0.4427, 0.8641, 0.1576], ["H", "1a", 0.7981, 0.9232, 0.5889], ["H", "1a", 0.7975, 0.3715, 0.0877], ["Si", "1a", 0.4623, 0.6272, 0.5819], ["Si", "1a", 0.5201, 0.1347, 0.2543], ["Si", "1a", 0.5212, 0.1577, 0.7554], ["B", "1a", 0.4164, 0.9812, 0.5101], ["B", "1a", 0.4211, 0.3115, 0.0112], ["B", "1a", 0.4851, 0.6379, 0.0754], ["B", "1a", 0.5548, 0.7936, 0.8351], ["B", "1a", 0.5621, 0.4896, 0.3172], ["O", "1a", 0.2368, 0.488, 0.6285], ["O", "1a", 0.2423, 0.7994, 0.835], ["O", "1a", 0.2512, 0.487, 0.3244], ["O", "1a", 0.2928, 0.7844, 0.1273], ["O", "1a", 0.2953, 0.8053, 0.523], ["O", "1a", 0.3088, 0.0595, 0.3785], ["O", "1a", 0.3114, 0.2362, 0.8797], ["O", "1a", 0.3131, 0.1949, 0.1264], ["O", "1a", 0.3131, 0.4902, 0.0294], ["O", "1a", 0.3183, 0.0904, 0.6281], ["O", "1a", 0.6629, 0.7097, 0.9612], ["O", "1a", 0.6675, 0.5868, 0.1956], ["O", "1a", 0.6624, 0.6946, 0.7098], ["O", "1a", 0.6698, 0.567, 0.4497], ["O", "1a", 0.6653, 0.9767, 0.8242], ["O", "1a", 0.6792, 0.3067, 0.3151], ["O", "1a", 0.7281, 0.9747, 0.5025], ["O", "1a", 0.7329, 0.3044, 0.0076], ["O", "1a", 0.7335, 0.9846, 0.2028], ["O", "1a", 0.7566, 0.2891, 0.7061]], "relaxed_in": "r²SCAN", "starting_structure": "a calculated one from the Materials Project"}, "ground_state": {"method": "r²SCAN", "program": "our DFT code", "energy_above_hull_meV_per_atom": 2, "magnetic_order": "none"}, "notes_on_the_results": {"notes": ["The rest of the states lies in shells that aren't named, such as most elements' outer s, or in no orbital, as between the atoms. At the conduction-band bottom it is so large that the named shells are a poor description. Most metals' empty p shells aren't projected on, so their neighbours' counts and shares take in part of that weight."]}, "run_times": {"this_property": ["Our DFT code, r²SCAN single point with density of states, 2 runs (37 atoms, 72 k-points, 576-point k-mesh for the density of states): 5.8 to 7.6 min each on 16 vCPUs (Intel Xeon).", "Of these, the runs added for the analysis of the shells (methods run: r²SCAN) used 92 vCPU-minutes.", "Of these, the runs added for the analysis of the band edges (methods run: r²SCAN) used 2.0 vCPU-hours.", "A calculation may also rest on runs that weren't added for it."]}}